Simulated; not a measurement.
{"material": "RhTe₂ on 4H-SiC(0001)", "family": "contacts to silicon carbide", "design": {"semiconductor": "4H-SiC", "face": "(0001)", "contact": "RhTe2"}, "name": "RhTe₂ on 4H-SiC(0001)", "semiconductor": "4H-SiC", "semiconductor_face": "(0001)", "contact": "RhTe2", "contact_structure": "relaxed from COD 1538719", "contact_space_group": "P-3m1", "spin": "none, so any magnetic order is left out", "terminating_element": null, "segregated_element": null, "method": "Periodic cells of alternating semiconductor and contact, each with two interfaces and its own orientation of the contact, which takes the strain. The learned potential PET-MAD chose each cell's endings and arrangement. Our DFT code then relaxed all but the semiconductor's middle in r²SCAN (PAW, 480 eV). A barrier joins r²SCAN's Fermi level to the bulk's HSE06 band edges through the electrostatic potential in that middle, with spin–orbit coupling in the valence edge. It is the named face's, and the interface energy is the mean of that face's and the opposite one's. The interface energy is against the bulk semiconductor and the strained contact, whose strain energy is the learned potential's, at the chemical potentials given, which are in the middle of any range that is left free, and against the pure element for any added atoms. That with no reservoir has each cell at the potentials that favour it least, of those that the two crystals allow. A relaxation has settled once its forces are under 0.12 eV/Å and the next step promises under 0.03 eV, or once they are under 0.35 eV/Å and two steps have gained under 0.03 eV.", "check_against_measurements": {"summary": "This method failed its comparison with measurements on such contacts. Against 8 published barriers of cleanly laid or reacted contacts on bare 6H-SiC, it was 0.39 eV off (root mean square), and 0.18 eV too high on average. Seven more, on oxygen-covered 3C-SiC, were 0.71 eV too low. Over all 15, the difference between two contacts was 0.51 eV off, which is worse than the 0.41 eV of predicting none, and had the right sign in only 12 of 23 pairs that differ by 0.2 eV or more. Most compounds, and interface energies, are unchecked. The calculated gaps are 0.11 to 0.14 eV under the measured ones in Hara's thesis (Kyoto University). So these values are this method's, and aren't known to be a real contact's.", "properties": {}}, "notes": ["with one cell, the barrier is that of the arrangement found, and another search could give a different one", "on this polar face the barrier is rough, as the potential's slope in the semiconductor's middle is followed in a straight line to the face", "every interface is clean and at 0 K; the search lets the outer 3 to 4 Å of each crystal mix, which for a reactive metal can take up most or all of the contact, as that may be only 11 Å thick", "the search is short and can miss the lowest arrangement, and the barriers have no image lowering or band bending", "the k-mesh is shifted to leave out the zone's centre, so states at a band's very edge aren't sampled; a negative barrier means that the Fermi level lies in the band, and its size is rough", "VASP supplied the band edges' small steps from the k-mesh to the true extrema, and the spin–orbit shift", "the search could add or remove outer atoms, so the element that meets the contact needn't be the one that usually ends this face"], "electron_barrier_eV": 1.36, "hole_barrier_eV": 1.78, "hse06_band_gap_eV": 3.14, "interface_energy_J_per_m2": 0.93, "interface_energy_with_no_reservoir_J_per_m2": 1.64, "values_are": "means over the cells", "cells_without_a_result": 0, "barrier_standard_error_eV": 0.27, "barrier_standard_error_is": "from the 0.27 eV by which such a contact's cells usually scatter", "chemical_potentials_against_the_elements_eV": {"Si": -0.36, "C": -0.36, "Rh": -0.65, "Te": -0.33}, "cells": [{"contact_face": "(0001)", "contact_strains_percent": [3.3, 3.3], "area_angstrom2": 57.4, "formula": "C63Rh16Si70Te24", "electron_barrier_eV": 1.36, "hole_barrier_eV": 1.78, "interface_energy_J_per_m2": 0.93, "rough_electron_barrier_at_the_opposite_face_eV": 1.46, "k_mesh": [4, 4, 1], "largest_force_eV_per_angstrom": 0.063, "relaxation_settled": true, "thickest_mixed_layer_angstrom": 0.0, "contact_atoms": 40, "contact_atoms_over_3.6_angstrom_from_the_semiconductors": 24, "structure_from_the_learned_potential": {"lattice_angstrom": [[-1.538, 7.991, 0.0], [-6.152, -5.327, 0.0], [1.742, 3.629, 41.665]], "species": ["Te", "Te", "Te", "Te", "Rh", "Rh", "Rh", "Rh", "Rh", "Si", "Si", "Si", "Si", "Si", "Si", "Si", "C", "C", "C", "C", "C", "C", "C", "Si", "Si", "Si", "Si", "Si", "Si", "Si", "C", "C", "C", "C", "C", "C", "C", "Si", "Si", "Si", "Si", "Si", "Si", "Si", "C", "C", "C", "C", "C", "C", "C", "Si", "Si", "Si", "Si", "Si", "Si", "Si", "C", "C", "C", "C", "C", "C", "C", "Si", "Si", "Si", "Si", "Si", "Si", "Si", "C", "C", "C", "C", "C", "C", "C", "Si", "Si", "Si", "Si", "Si", "Si", "Si", "C", "C", "C", "C", "C", "C", "C", "Si", "Si", "Si", "Si", "Si", "Si", "Si", "C", "C", "C", "C", "C", "C", "C", "Si", "Si", "Si", "Si", "Si", "Si", "Si", "C", "C", "C", "C", "C", "C", "C", "Si", "Si", "Si", "Si", "Si", "Si", "Si", "C", "C", "C", "C", "C", "C", "C", "Si", "Si", "Si", "Si", "Si", "Si", "Si", "Rh", "Rh", "Te", "Te", "Te", "Rh", "Te", "Te", "Te", "Te", "Te", "Rh", "Rh", "Rh", "Rh", "Te", "Te", "Te", "Te", "Te", "Te", "Te", "Te", "Rh", "Rh", "Rh", "Rh", "Te", "Te", "Te", "Te"], "cartesian_positions_angstrom": [[-3.009, 6.094, -15.357], [-2.541, 2.263, -15.247], [-6.405, 2.875, -15.168], [-5.477, -1.0, -15.169], [-4.248, 3.832, -13.967], [-4.599, 1.062, -13.765], [-1.58, 4.297, -13.744], [-1.303, 0.398, -13.678], [-3.466, -1.636, -13.599], [-1.009, 2.47, -12.398], [-3.16, 5.351, -12.373], [-6.407, 0.372, -12.362], [-3.083, 0.114, -12.252], [-4.764, -2.922, -12.205], [-5.058, 2.708, -12.17], [-7.449, 2.622, -12.098], [-1.499, 2.627, -10.477], [-6.162, 0.017, -10.465], [-3.09, 5.33, -10.461], [-3.083, 0.018, -10.399], [-4.627, 2.66, -10.353], [-4.604, -2.687, -10.336], [-0.01, 0.002, -10.26], [-1.534, 4.421, -9.859], [-4.633, -0.886, -9.814], [-3.054, 1.794, -9.802], [-1.552, -0.895, -9.762], [-4.61, 4.442, -9.749], [-6.152, -3.552, -9.703], [-6.159, 1.759, -9.702], [-1.54, 4.435, -7.933], [-4.62, -0.881, -7.905], [-3.066, 1.779, -7.9], [-1.554, -0.899, -7.876], [-4.607, 4.437, -7.867], [-6.148, 1.765, -7.839], [-6.154, -3.547, -7.836], [-3.066, 3.55, -7.255], [-6.156, -1.764, -7.25], [-1.546, 6.202, -7.249], [-3.088, -1.777, -7.243], [-4.602, 0.885, -7.243], [-1.541, 0.883, -7.237], [-6.149, 3.55, -7.226], [-1.54, 0.885, -5.347], [-3.071, 3.55, -5.357], [-6.154, -1.768, -5.354], [-1.542, 6.21, -5.354], [-3.082, -1.776, -5.351], [-4.608, 0.887, -5.351], [-6.15, 3.551, -5.341], [-6.152, -3.549, -4.726], [-1.539, 4.439, -4.722], [-4.615, -0.887, -4.722], [-6.152, 1.772, -4.726], [-1.541, -0.891, -4.724], [-3.074, 1.776, -4.722], [-4.611, 4.438, -4.724], [-6.152, -3.552, -2.836], [-1.538, 4.44, -2.836], [-4.614, -0.888, -2.836], [-6.152, 1.776, -2.836], [-1.538, -0.888, -2.836], [-3.076, 1.776, -2.836], [-4.614, 4.44, -2.836], [-4.614, -2.664, -2.205], [-6.152, 0.0, -2.205], [-3.076, 0.0, -2.205], [-4.614, 2.664, -2.205], [0.0, 0.0, -2.205], [-1.538, 2.664, -2.205], [-3.076, 5.327, -2.205], [-4.614, -2.664, -0.312], [-6.152, 0.0, -0.312], [-3.076, 0.0, -0.312], [-4.614, 2.664, -0.312], [0.0, 0.0, -0.312], [-1.538, 2.664, -0.312], [-3.076, 5.327, -0.312], [-6.152, -3.552, 0.312], [-1.538, 4.44, 0.312], [-4.614, -0.888, 0.312], [-6.152, 1.776, 0.312], [-1.538, -0.888, 0.312], [-3.076, 1.776, 0.312], [-4.614, 4.44, 0.312], [-6.152, -3.552, 2.199], [-1.538, 4.44, 2.199], [-4.614, -0.888, 2.199], [-6.152, 1.776, 2.199], [-1.538, -0.888, 2.199], [-3.076, 1.776, 2.199], [-4.614, 4.44, 2.199], [-1.538, 0.888, 2.83], [-3.076, 3.552, 2.83], [-6.152, -1.776, 2.83], [-1.538, 6.215, 2.83], [-3.076, -1.776, 2.83], [-4.614, 0.888, 2.83], [-6.152, 3.552, 2.83], [-1.535, 0.888, 4.728], [-3.077, 3.553, 4.73], [-6.152, -1.773, 4.729], [-1.537, 6.215, 4.728], [-3.075, -1.775, 4.732], [-4.612, 0.887, 4.725], [-6.15, 3.553, 4.727], [-6.149, -3.55, 5.345], [-1.54, 4.44, 5.35], [-4.613, -0.886, 5.351], [-6.15, 1.776, 5.342], [-1.536, -0.888, 5.35], [-3.075, 1.775, 5.344], [-4.615, 4.441, 5.353], [-6.148, 1.776, 7.229], [-3.074, 1.777, 7.23], [-6.148, -3.548, 7.234], [-1.54, 4.437, 7.25], [-1.532, -0.888, 7.25], [-4.612, -0.881, 7.251], [-4.618, 4.443, 7.257], [-6.155, 0.01, 7.861], [-7.674, 2.672, 7.862], [-3.076, 5.326, 7.868], [-3.068, 0.014, 7.867], [-4.612, 2.654, 7.866], [-1.538, 2.649, 7.87], [-4.626, -2.656, 7.877], [-7.669, 2.676, 9.743], [-4.623, 2.652, 9.753], [-1.54, 2.635, 9.752], [-6.159, 0.011, 9.77], [-3.057, 0.027, 9.775], [-4.636, -2.64, 9.796], [-3.077, 5.317, 9.814], [-1.507, -0.865, 10.329], [-4.649, 4.422, 10.334], [-1.516, 4.393, 10.338], [-4.6, -0.847, 10.346], [-6.158, 1.788, 10.457], [-6.173, -3.564, 10.502], [-3.083, 1.81, 10.503], [-6.173, 1.756, 12.756], [-3.233, 2.046, 12.837], [-5.036, 4.103, 12.855], [-4.486, -0.252, 12.868], [-1.096, -0.709, 12.864], [-6.19, -3.707, 12.855], [-1.392, 3.862, 12.864], [-5.935, -3.851, 15.703], [-2.817, -1.27, 15.855], [-6.658, 0.158, 15.77], [-3.527, 2.661, 15.72], [-2.029, 0.946, 17.06], [-5.147, -1.651, 17.016], [-2.796, 4.945, 16.993], [-5.878, 2.357, 16.979], [-1.279, 3.187, 18.342], [-4.375, 0.57, 18.307], [-2.005, 7.161, 18.302], [-5.12, 4.567, 18.297], [-5.877, -3.905, 21.075], [-2.804, -1.224, 21.071], [-6.647, 0.081, 21.066], [-3.572, 2.773, 21.074], [-2.043, 0.999, 22.361], [-5.108, -1.684, 22.354], [-2.804, 4.993, 22.358], [-5.877, 2.302, 22.354], [-1.264, 3.209, 23.62], [-4.333, 0.535, 23.635], [-2.027, 7.205, 23.602], [-5.1, 4.529, 23.612]]}, "structure_relaxed_in_r2scan": {"lattice_angstrom": [[-1.538, 7.991, 0.0], [-6.152, -5.327, 0.0], [1.436, 4.044, 41.853]], "species": ["Te", "Te", "Te", "Te", "Rh", "Rh", "Rh", "Rh", "Rh", "Si", "Si", "Si", "Si", "Si", "Si", "Si", "C", "C", "C", "C", "C", "C", "C", "Si", "Si", "Si", "Si", "Si", "Si", "Si", "C", "C", "C", "C", "C", "C", "C", "Si", "Si", "Si", "Si", "Si", "Si", "Si", "C", "C", "C", "C", "C", "C", "C", "Si", "Si", "Si", "Si", "Si", "Si", "Si", "C", "C", "C", "C", "C", "C", "C", "Si", "Si", "Si", "Si", "Si", "Si", "Si", "C", "C", "C", "C", "C", "C", "C", "Si", "Si", "Si", "Si", "Si", "Si", "Si", "C", "C", "C", "C", "C", "C", "C", "Si", "Si", "Si", "Si", "Si", "Si", "Si", "C", "C", "C", "C", "C", "C", "C", "Si", "Si", "Si", "Si", "Si", "Si", "Si", "C", "C", "C", "C", "C", "C", "C", "Si", "Si", "Si", "Si", "Si", "Si", "Si", "C", "C", "C", "C", "C", "C", "C", "Si", "Si", "Si", "Si", "Si", "Si", "Si", "Rh", "Rh", "Te", "Te", "Te", "Rh", "Te", "Te", "Te", "Te", "Te", "Rh", "Rh", "Rh", "Rh", "Te", "Te", "Te", "Te", "Te", "Te", "Te", "Te", "Rh", "Rh", "Rh", "Rh", "Te", "Te", "Te", "Te"], "cartesian_positions_angstrom": [[-3.06, 6.034, -15.385], [-2.502, 2.265, -15.26], [-6.316, 2.778, -15.172], [-5.481, -0.964, -15.195], [-4.2, 3.808, -13.997], [-4.576, 1.055, -13.774], [-1.56, 4.307, -13.74], [-1.323, 0.4, -13.644], [-3.464, -1.646, -13.583], [-1.045, 2.466, -12.376], [-3.182, 5.32, -12.374], [-6.375, 0.37, -12.36], [-3.088, 0.105, -12.235], [-4.795, -2.864, -12.183], [-5.037, 2.701, -12.178], [-7.428, 2.682, -12.105], [-1.508, 2.635, -10.464], [-6.161, 0.03, -10.455], [-3.095, 5.335, -10.464], [-3.087, 0.024, -10.388], [-4.635, 2.676, -10.352], [-4.62, -2.676, -10.319], [-0.006, 0.013, -10.265], [-1.535, 4.43, -9.857], [-4.637, -0.876, -9.801], [-3.063, 1.8, -9.797], [-1.552, -0.886, -9.769], [-4.62, 4.455, -9.747], [-6.16, -3.542, -9.695], [-6.162, 1.77, -9.7], [-1.544, 4.442, -7.927], [-4.625, -0.874, -7.893], [-3.073, 1.786, -7.892], [-1.555, -0.892, -7.878], [-4.609, 4.444, -7.864], [-6.153, 1.773, -7.837], [-6.161, -3.541, -7.829], [-3.07, 3.557, -7.253], [-6.161, -1.759, -7.248], [-1.551, 6.209, -7.25], [-3.089, -1.77, -7.245], [-4.608, 0.892, -7.242], [-1.547, 0.889, -7.239], [-6.152, 3.558, -7.228], [-1.544, 0.887, -5.346], [-3.073, 3.554, -5.354], [-6.156, -1.764, -5.351], [-1.545, 6.214, -5.353], [-3.084, -1.773, -5.35], [-4.61, 0.891, -5.348], [-6.152, 3.555, -5.34], [-6.155, -3.546, -4.727], [-1.541, 4.442, -4.723], [-4.617, -0.884, -4.723], [-6.154, 1.776, -4.727], [-1.544, -0.888, -4.725], [-3.076, 1.779, -4.723], [-4.613, 4.442, -4.725], [-6.152, -3.552, -2.836], [-1.538, 4.44, -2.836], [-4.614, -0.888, -2.836], [-6.152, 1.776, -2.836], [-1.538, -0.888, -2.836], [-3.076, 1.776, -2.836], [-4.614, 4.44, -2.836], [-4.614, -2.664, -2.205], [-6.152, 0.0, -2.205], [-3.076, 0.0, -2.205], [-4.614, 2.664, -2.205], [0.0, 0.0, -2.205], [-1.538, 2.664, -2.205], [-3.076, 5.327, -2.205], [-4.614, -2.664, -0.312], [-6.152, 0.0, -0.312], [-3.076, 0.0, -0.312], [-4.614, 2.664, -0.312], [0.0, 0.0, -0.312], [-1.538, 2.664, -0.312], [-3.076, 5.327, -0.312], [-6.152, -3.552, 0.312], [-1.538, 4.44, 0.312], [-4.614, -0.888, 0.312], [-6.152, 1.776, 0.312], [-1.538, -0.888, 0.312], [-3.076, 1.776, 0.312], [-4.614, 4.44, 0.312], [-6.152, -3.552, 2.199], [-1.538, 4.44, 2.199], [-4.614, -0.888, 2.199], [-6.152, 1.776, 2.199], [-1.538, -0.888, 2.199], [-3.076, 1.776, 2.199], [-4.614, 4.44, 2.199], [-1.538, 0.888, 2.83], [-3.076, 3.552, 2.83], [-6.152, -1.776, 2.83], [-1.538, 6.215, 2.83], [-3.076, -1.776, 2.83], [-4.614, 0.888, 2.83], [-6.152, 3.552, 2.83], [-1.537, 0.888, 4.725], [-3.077, 3.554, 4.726], [-6.151, -1.772, 4.725], [-1.538, 6.216, 4.724], [-3.076, -1.774, 4.727], [-4.613, 0.889, 4.721], [-6.15, 3.554, 4.723], [-6.149, -3.548, 5.344], [-1.539, 4.442, 5.348], [-4.612, -0.884, 5.35], [-6.15, 1.777, 5.342], [-1.537, -0.888, 5.35], [-3.076, 1.777, 5.344], [-4.615, 4.443, 5.352], [-6.149, 1.778, 7.225], [-3.075, 1.778, 7.226], [-6.148, -3.545, 7.226], [-1.54, 4.44, 7.24], [-1.534, -0.887, 7.245], [-4.61, -0.878, 7.246], [-4.618, 4.446, 7.249], [-6.155, 0.009, 7.861], [-7.676, 2.676, 7.859], [-3.074, 5.325, 7.869], [-3.066, 0.016, 7.873], [-4.612, 2.657, 7.863], [-1.538, 2.653, 7.865], [-4.626, -2.652, 7.876], [-7.67, 2.679, 9.735], [-4.619, 2.659, 9.744], [-1.539, 2.643, 9.737], [-6.154, 0.011, 9.765], [-3.053, 0.029, 9.783], [-4.634, -2.637, 9.793], [-3.072, 5.317, 9.811], [-1.502, -0.867, 10.327], [-4.648, 4.426, 10.324], [-1.512, 4.391, 10.34], [-4.596, -0.844, 10.347], [-6.156, 1.79, 10.432], [-6.178, -3.558, 10.493], [-3.078, 1.822, 10.499], [-6.128, 1.847, 12.726], [-3.264, 2.074, 12.844], [-5.066, 4.168, 12.846], [-4.538, -0.179, 12.874], [-1.025, -0.754, 12.854], [-6.22, -3.709, 12.848], [-1.4, 3.833, 12.86], [-5.968, -3.937, 15.701], [-2.859, -1.386, 15.898], [-6.692, 0.009, 15.83], [-3.555, 2.591, 15.723], [-2.066, 0.848, 17.043], [-5.184, -1.772, 17.062], [-2.826, 4.83, 17.04], [-5.915, 2.25, 16.975], [-1.336, 3.033, 18.403], [-4.427, 0.467, 18.32], [-2.055, 7.053, 18.335], [-5.184, 4.422, 18.358], [-5.796, -3.841, 21.07], [-2.736, -1.175, 21.086], [-6.567, 0.14, 21.087], [-3.508, 2.827, 21.073], [-1.986, 1.031, 22.385], [-5.04, -1.652, 22.389], [-2.756, 5.017, 22.397], [-5.823, 2.338, 22.381], [-1.194, 3.215, 23.63], [-4.278, 0.568, 23.667], [-1.978, 7.223, 23.616], [-5.037, 4.531, 23.661]]}}], "notes_on_the_results": {"notes": ["the search could add or remove atoms at the chemical potentials given, as if from a reservoir, and the interface energy includes what that gained; had the two crystals been their only source, with pure elements left over, the same cells would give 1.64 J/m², or less if those elements reacted in turn"]}, "run_times": ["structure search with the learned potential PET-MAD, 2 runs (173 to 191 atoms): 791 to 859 s each on 16 vCPUs (AMD EPYC).", "r²SCAN relaxation in our DFT code (173 atoms): 407 s on 16 vCPUs (Intel Xeon).", "r²SCAN single point in our DFT code (173 atoms): 602 s on 16 vCPUs (AMD EPYC)."]}